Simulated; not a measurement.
{"film": "amorphous Ga–Zn oxide (Ga:Zn = 1:1)", "defect": "one added O", "series": "Added O atoms in amorphous Ga–Zn oxide (Ga:Zn = 1:1), from site to site", "method": "Plane-wave PAW DFT in our DFT code, at the one k-point (¼, ¼, ¼) and at the film's own fixed lattice. r²SCAN found the structures, with the middle of a smooth cutoff at 330 eV in the searches and then at 540 eV. HSE06, DD-PBE0 and HISS are single points at those structures, at 510 eV. DD-PBE0 has 1/ε∞ = 0.306 of exact exchange, by the film's calculated ε∞, and HISS is a double range-separated hybrid. An even number of electrons was relaxed without spin, and then tested for a lower magnetic state in r²SCAN, but in the hybrids only at a peroxide's saddles with a narrow gap. \"HSE06, relaxed\" is no single point, but has each structure converged again in HSE06. At each charge DFT relaxed starting structures about the site. Where a first round of those gave a form of the wanted sort, with an even number of electrons, a learned potential proposed more. The lowest form of that sort was taken, which needn't be the lowest in the cell. Where hops were searched, it then settled, step by step, into any lower minimum that it reaches with its charge kept, either over less than 0.2 eV or, if that minimum is no hop away, by a way no higher than its lowest hop. The film wasn't annealed about it. At −2 the added O is an oxide ion like the rest, and is taken to be the one that is left over when all O are matched to the perfect film's sites by the least movement. At 0 two O are bonded, as a peroxide. The first starts lay within about 3.5 Å of the chosen O, and were followed wherever they relaxed to. The charge −1, which has one hole within 4.2 Å of the added O, was searched from their forms. A single hole counts as trapped if two atoms have at least 0.45 of its spin in r²SCAN, by Hirshfeld's moments. r²SCAN tends to spread a hole, and to distort the film too little about it. It may find none where a hybrid would, and the hybrids' single points may bind one too weakly. That, or a missed form, would make the correlation energy U too low. So a hole was also relaxed in HSE06 directly, with the metals pushed back from one O near the defect, and the spin set there. It began from r²SCAN's lowest minimum, or from the form with no hole, and r²SCAN's starts may include its result. In \"HSE06, relaxed\", levels and comparisons between sites take the lower of the two forms, unless that hole went over 4.2 Å away. Where it's over 0.1 eV the lower, those comparisons leave out the other methods' values that involve this charge, as a film's means always do. They leave out those values in every method where HSE06's hole didn't stay at the defect, and r²SCAN's lies over 0.2 eV above one that spread or went elsewhere. A formation energy has the Fermi level at the same method's conduction edge, counts O from ½O₂ at rest, and has Kumagai and Oba's correction for a charge's images. A level (q/q′) is the Fermi level at which those charges' lowest forms tie. Unless they say otherwise, levels are counted from the same method's conduction edge in the perfect cell, with its atoms at rest, so a positive one is in the band. The valence edge is that cell's highest filled level, and a level under it means that the holes would rather be in the band. Two charges' forms may lie at different places, and what is calculated from both then includes the energy of that move. The edges are from a 2×2×2 mesh through Γ. Electrons that spread over more than a quarter of the atoms are the band's, and give no value. Atoms' charges and spins, lengths and harmonic wavenumbers are r²SCAN's, the last with all but the defect's own atoms held. A free energy adds the ideal gases, those atoms' modes and an O₂'s spin states, less the chosen O's three modes for each O of the film that those atoms include or replace, and no other change in the film's vibrations or edges. To see whether the glass itself had relaxed, each of r²SCAN's forms was undone and relaxed, which can miss a gain. A form one hop away wasn't, and may include one. It's the end of a hop that was recorded, and others may end lower. In, Ga and Zn count as bonded to O, F or N within 2.65, 2.35 and 2.5 Å, and to Cl within 0.35 more. Two anions are bonded within 2.1 Å, or 2.3 with Cl. A metal's count of O leaves out an added O₂. Its bond to O is broken or made if it passes that length by 0.15 Å on both sides. Coordinates are in Å from the middle of the defect's anions, or from the O that has most of a lone hole, as are a form's distances to the chosen site and to other forms. The film's change leaves out any atom that is added or taken out, with its bonds.", "film's_making": "The film is modelled by 8 cubic, periodic and stoichiometric cells of 162 atoms, with no surface and no hydrogen of their own. A learned potential cooled each from a melt, at 10 K/ps from 1,900 to 700 K, at no pressure. r²SCAN relaxed the cells to zero pressure, though a cube keeps a shear stress of about 1 GPa, and aged them: it put a vacancy (neutral, and +2) or a proton at each O, or a hydride beside each metal atom, relaxed, undid that and relaxed again, and kept any form that was over 0.04 eV lower with no O–O or metal–metal bond. A wider search can still find lower ones. A sputtered or ALD film isn't made so, and its structure may differ.", "known_errors": "At 30 sites of ten such defects in three compositions, r²SCAN's search was repeated with up to twice the starts and other random shakes. Of their 55 forms, 51 kept their energy within 0.05 eV. The other four differed by 0.3 to 0.5 eV (20 to 35% of r²SCAN's mean gap), two each way, so a search can miss a lower form. In cells four times as large, relaxed again in r²SCAN at the lower cutoff and with no new search, 55 formation energies moved by 0.13 eV, and 39 levels by 0.12 (root mean squares; both about 9% of that gap). Those of charged added O, of two holes and of two trapped electrons moved by up to 0.5. At the same structures, 16 r²SCAN levels differed in VASP by 0.04 eV, and 47 formation energies by 0.08 (root mean squares; 3 and 6% of that gap). From each method's conduction edge, 27 two-electron levels of added O, and of N, F or Cl in an O's place, lay on average 0.60 eV higher in r²SCAN than in the RPA with G₀W₀'s edge, and 0.42 higher in HSE06 (20 and 14% of G₀W₀'s gap). DD-PBE0's and HISS's differed from the RPA's by 2 and 4% of it (root mean squares).", "lab_check": "No energy or level of this defect in an amorphous film was compared with a measurement, so those and their trends with composition are unchecked. We found no sound measured energy of a peroxide of In, Ga or Zn. In crystals, the enthalpies of making Li₂O₂, SrO₂ and BaO₂ from their metals' oxides and O₂ were compared with measured ones, at 298 K and with r²SCAN's harmonic modes. HSE06's were too high by 0.29 eV for each added O (a root mean square; 49% of their size), which misses our bar of 0.2 eV, DD-PBE0's by 49%, HISS's by 41% and r²SCAN's by 27%. HSE06's changes between metals were off by 17% of the measured changes, within our bar of 50%. HSE06's gap of amorphous InGaZnO₄ is 21% under measured ones, and DD-PBE0's and HISS's are 8 to 9% over.", "cell": {"atoms": "Ga36 Zn36 O90", "side_Å": 12.66, "film's_density_g/cm³": 5.17}, "site": "cell 6, site 89, an O that was chosen at random, apart from its cell's others", "cell's_gap_eV": {"r²SCAN": 1.76, "HSE06": 2.97, "DD-PBE0": 4.23, "HISS": 3.91, "HSE06, relaxed": 2.98}, "calculated_static_permittivity_in_the_correction": 10.8, "charges": [{"charge": "0", "starting_structures": "54", "it_is": "a peroxide ion", "bonds": ["O–O at 1.497 Å"], "its_anions": [{"atom": "O", "its_metals_(and_how_many_O_each_has)": "Zn at 2.10 Å (5 O), Ga at 2.25 Å (5 O), Ga at 2.27 Å (5 O), Zn at 2.34 Å (5 O)", "Bader_charge_e": -0.73}, {"atom": "O", "its_metals_(and_how_many_O_each_has)": "Zn at 1.98 Å (4 O), Zn at 2.06 Å (5 O), Zn at 2.06 Å (4 O)", "Bader_charge_e": -0.73}], "from_the_chosen_site_Å": 3.03, "film's_change": {"furthest_move": "O by 0.71 Å", "move_over_0.5_Å": "1 O", "bonds_broken": "1 Zn–O"}, "atoms_within_3.5_Å_xyz": "O 0.60 0.29 0.34; O -0.60 -0.29 -0.34; Zn -0.74 -1.27 1.46; Zn -0.29 1.80 1.49; Zn -2.04 0.94 -0.95; Zn -0.48 -1.07 -2.25; Ga 2.27 -1.08 1.01; O 0.91 -2.39 1.02; Ga 2.17 1.70 -0.49; O -1.13 0.29 2.66; O -1.56 2.45 0.26; O 2.07 0.74 -2.08; O 2.78 0.71 1.05; O 1.05 -2.13 -2.05; O 0.94 3.04 -0.30; O -2.26 -1.65 -1.92; Ga 2.53 -1.08 -2.10; O -2.16 -2.50 1.13", "its_own_atoms'_wavenumbers_cm⁻¹": [806, 478, 395, 349, 330, 305], "formation_energy_eV": {"r²SCAN": 1.01, "HSE06": 1.27, "DD-PBE0": 1.3, "HISS": 1.33, "HSE06, relaxed": 1.24}, "to_add_for_a_free_energy_eV": {"against": "0.2 bar of O₂"}}, {"charge": "−1", "starting_structures": "7, of which 1 trapped their charge on other atoms and 6 spread the hole over many atoms", "no_form_in_r²SCAN": "r²SCAN found none here.", "the_hole_as_it_relaxed_in_HSE06_directly,_with_that_method's_lengths_and_spins": {"its_anions": [{"atom": "O", "its_metals_(and_how_many_O_each_has)": "Ga at 1.97 Å (4 O), Zn at 2.05 Å (5 O), Zn at 2.14 Å (5 O)", "spin": 0.83}], "atoms_with_at_least_0.1_of_the_hole's_spin": [{"atom": "O", "its_metals_(and_how_many_O_each_has)": "Ga at 1.97 Å (4 O), Zn at 2.05 Å (5 O), Zn at 2.14 Å (5 O)", "spin": 0.83, "is_the_defect's_own_atom": true}], "from_the_chosen_site_Å": 2.67, "from_the_other_charges'_forms_Å": {"0": 5.0, "−2": 0.2}, "film's_change": {"furthest_move": "Ga by 0.79 Å", "move_over_0.5_Å": "1 Ga", "bonds_broken": "1 Ga–O"}, "formation_energy_eV": {"HSE06, relaxed": 0.04}}}, {"charge": "−2", "starting_structures": "39", "it_is": "an oxide ion", "its_anions": [{"atom": "O", "its_metals_(and_how_many_O_each_has)": "Ga at 1.81 Å (4 O), Zn at 1.93 Å (5 O), Zn at 1.94 Å (5 O)", "Bader_charge_e": -1.31}], "from_the_chosen_site_Å": 2.77, "film's_change": {"furthest_move": "Ga by 1.16 Å", "move_over_0.5_Å": "1 Ga and 1 Zn", "bonds_broken": "1 Ga–O and 3 Zn–O"}, "atoms_within_3.5_Å_xyz": "O 0.00 0.00 0.00; Ga -0.40 -0.77 1.59; Zn -0.75 -1.46 -1.02; Zn 1.10 1.54 -0.41; O -0.85 -2.44 0.85; O -0.05 2.75 0.54; O 1.21 -0.60 2.52; O -2.53 -0.44 -1.30; O 1.30 -1.88 -1.79; O 2.94 0.08 -0.02; O 1.61 0.98 -2.34; Ga 2.57 -1.09 1.33; Ga 2.52 -0.53 -1.76; O -1.80 -0.13 2.57; Ga -2.59 1.40 -1.35; O -1.14 2.14 -2.20", "its_own_atoms'_wavenumbers_cm⁻¹": [680, 523, 235], "highest_filled_Kohn–Sham_level,_where_it's_over_the_valence_edge_and_lies_at_the_defect,_from_the_conduction_edge_eV": {"r²SCAN": -0.92, "HSE06": -2.16, "DD-PBE0": -3.43, "HISS": -3.06, "HSE06, relaxed": -2.2}, "formation_energy_eV": {"r²SCAN": -1.48, "HSE06": -1.75, "DD-PBE0": -2.84, "HISS": -2.7, "HSE06, relaxed": -1.78}, "of_which_the_images'_correction_in_r²SCAN_eV": 0.56, "to_add_for_a_free_energy_eV": {"against": "0.2 bar of O₂", "100 °C": 0.39}}], "between_the_charges'_forms_in_r²SCAN_Å": {"0 and −2": 5.2}, "levels_from_the_conduction_edge_eV": {"(0/−2)": {"r²SCAN": -1.24, "HSE06": -1.51, "DD-PBE0": -2.07, "HISS": -2.01, "HSE06, relaxed": -1.51}, "(0/−1)": {"HSE06, relaxed": -1.2}, "(−1/−2)": {"HSE06, relaxed": -1.82}}, "those_levels_over_the_valence_edge_eV": {"(0/−2)": {"r²SCAN": 0.52, "HSE06": 1.46, "DD-PBE0": 2.16, "HISS": 1.9, "HSE06, relaxed": 1.46}, "(0/−1)": {"HSE06, relaxed": 1.77}, "(−1/−2)": {"HSE06, relaxed": 1.15}}, "correlation_energy_U,_the_second_electron's_level_less_the_first's_eV": {"HSE06, relaxed": -0.62}, "stablest_of_these_charges_at_the_conduction_edge,_before_any_hop": {"r²SCAN": "−2", "HSE06": "−2", "DD-PBE0": "−2", "HISS": "−2", "HSE06, relaxed": "−2"}, "those_methods_agree_on_it": true, "note_on_the_runs": "A run of rough relaxations has up to four, with the time of all and the steps of the longest.", "run_times": ["rough r²SCAN relaxations of a search, in our DFT code, 35 runs (162 to 163 atoms): 56 to 1,365 s each on 4 vCPUs (AMD EPYC, Intel Xeon).", "relaxations with a learned potential, and not DFT, 2 runs (163 atoms): 3 s each on one shared H100.", "r²SCAN relaxation and single point, in our DFT code, 3 runs (162 to 163 atoms): 190 to 550 s each on 8 vCPUs (AMD EPYC, Intel Xeon).", "single points in HSE06, DD-PBE0, HISS, with the search for lower states, in our DFT code, 3 runs (162 to 163 atoms): 36 to 62 s each on one H100.", "HSE06 relaxation and single point, in our DFT code, 3 runs (162 to 163 atoms): 20 to 21 s each on one H100.", "r²SCAN force constants by finite differences, in our DFT code, 3 runs (162 to 163 atoms): 199 to 448 s each on 8 vCPUs (AMD EPYC).", "HSE06 relaxation and single point, in our DFT code (163 atoms): 2,058 s on 16 vCPUs (AMD EPYC).", "the molecule O₂ in each method, in our DFT code (2 atoms): 79 s on one H200.", "single points in r²SCAN, HSE06, DD-PBE0, HISS, with the search for lower states, in our DFT code (162 atoms): 131 s on one H100.", "single points in HSE06, with the search for lower states, in our DFT code (162 atoms): 38 s on one H100."]}